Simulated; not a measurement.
{"formula": "Zr2O(PO4)2", "space_group": "C2/m", "property": "electronic permittivity and Born charges", "method": {"name": "HSE06 perturbation theory, with the ions held, on the structure from r²SCAN", "program": "dft", "known_error": "In our tests of HSE06 on 19 crystals without moments, the electronic permittivity was typically 2% from the measured one, and at worst 35% too low."}, "notes": ["The indices and the reflectance, at normal incidence, hold well below the gap and above the vibrations, and the polarisability is by Clausius and Mossotti's relation. A single permittivity is a mean over directions, and the single index and the reflectance follow from the mean electronic permittivity. The principal indices are listed lowest first, and the birefringence is their spread.", "Tensors have x along a and y in the plane of a and b, and a Born tensor is that of the atom at its site's listed position, with a row for each direction of the field. An element's sites are numbered in the structure's order.", "The structure's stability wasn't tested in HSE06.", "The remaining notes are on the crystal's structure and ground state.", "The gap in r²SCAN is typically 20 to 30% too narrow, by our tests."], "structure": {"cell": {"a": 13.786, "b": 6.624, "c": 10.148, "beta": 131.63}, "sites": [["Zr", "4i", 0.0569, 0, 0.4021], ["Zr", "4i", 0.3157, 0, 0.8643], ["P", "4i", 0.1702, 0, 0.0422], ["P", "4i", 0.4072, 0, 0.6648], ["O", "4i", 0.0341, 0, 0.8576], ["O", "4i", 0.1138, 0, 0.656], ["O", "4i", 0.2673, 0, 0.5972], ["O", "4i", 0.2727, 0, 0.0243], ["O", "4i", 0.4842, 0, 0.8661], ["O", "8j", 0.0701, 0.3116, 0.3953], ["O", "8j", 0.1851, 0.1892, 0.1409]], "relaxed_in": "r²SCAN", "starting_structure": "a calculated one from the Materials Project"}, "values": {"electronic_permittivity": 3.07, "refractive_index": 1.75, "principal_refractive_indices": [1.737, 1.75, 1.77], "birefringence": 0.033, "reflectance_below_the_gap": 0.075, "electronic_polarisability_Å3_per_formula_unit": 16.9, "electronic_permittivity_tensor": [[3.05, 0, 0.02], [0, 3.13, 0], [0.02, 0, 3.03]], "born_charges_e": [{"site": "Zr1", "mean": 5.18, "tensor": [[4.71, 0, 0.35], [0, 5.23, 0], [0.05, 0, 5.61]]}, {"site": "Zr2", "mean": 5.29, "tensor": [[5.39, 0, 0.28], [0, 5.52, 0], [0.5, 0, 4.96]]}, {"site": "P1", "mean": 4.32, "tensor": [[3.88, 0, -0.16], [0, 5.04, 0], [-0.19, 0, 4.04]]}, {"site": "P2", "mean": 4.21, "tensor": [[4.28, 0, -0.27], [0, 4.75, 0], [-0.23, 0, 3.61]]}, {"site": "O1", "mean": -2.01, "tensor": [[-1.23, 0, -0.19], [0, -1.24, 0], [-0.05, 0, -3.55]]}, {"site": "O2", "mean": -2.47, "tensor": [[-3.35, 0, -0.62], [0, -0.95, 0], [-0.73, 0, -3.1]]}, {"site": "O3", "mean": -2.16, "tensor": [[-3.1, 0, -0.57], [0, -1.13, 0], [-0.72, 0, -2.23]]}, {"site": "O4", "mean": -1.94, "tensor": [[-3.18, 0, 0.74], [0, -1.2, 0], [0.63, 0, -1.44]]}, {"site": "O5", "mean": -2.04, "tensor": [[-2.21, 0, -0.39], [0, -1.1, 0], [-0.01, 0, -2.82]]}, {"site": "O6", "mean": -2.05, "tensor": [[-1.39, -1.07, 0.22], [-0.79, -3.6, 0.45], [0.17, 0.47, -1.16]]}, {"site": "O7", "mean": -2.15, "tensor": [[-1.2, 0.35, 0.2], [0.37, -3.87, -0.59], [0.2, -0.86, -1.37]]}]}, "ground_state": {"method": "r²SCAN", "program": "dft", "energy_above_hull_meV_per_atom": 0, "magnetic_order": "none"}, "run_times": {"this_property": ["HSE06 single point (26 atoms, 12 k-points): 16 s on 16 vCPUs (AMD EPYC).", "HSE06 DFPT permittivity and Born charges with their ground state (26 atoms, 12 k-points): 8.3 min on 16 vCPUs (AMD EPYC).", "Together these used 2.3 vCPU-hours."]}}